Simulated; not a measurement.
{"formula": "BaRu2BP", "space_group": "I4mm", "property": "orbital make-up of the electronic states", "method": {"name": "r²SCAN, with Löwdin's projections of the states", "program": "our DFT code", "known_error": "In our tests on 61 crystals, our DFT code and VASP agreed within 0.05 eV on a centre and 1 point on a share nine times in ten, but another choice of orbitals often changes a share by 10 to 60% of itself, and typically moves a centre by 0.1 eV, or by 0.3 for an early metal's d and 0.7 for a metal's p."}, "notes": ["Our DFT code projects the states on free atoms' orbitals, made orthogonal by Löwdin's method, and our own script averages over energy, so counts and shares are approximate.", "A shell's centre is the mean energy of the middle 80% of its filled states, over all its element's atoms, and its marks are the means around their 10% and 90% points. Its count includes its share of the bonds, so a formally empty shell has one too.", "Energies are from the Fermi level, and states are counted down to −12 eV, or −17 for Ba 5p, B 2p and P 3p. A shell may have gaps between its marks, so its centre is a mean and needn't be a level. Weight in a distant band can pull a mark far out, and the centre too.", "Densities of states are of both spins, and are converged to about 5%, except beside narrow peaks and in dips. Those at the Fermi level are averaged over about 0.1 eV, so beside a steep edge they take in its tail.", "The rest of the states lies in shells that aren't named, such as most elements' outer s, or in no orbital, as between the atoms. Most metals' empty p shells aren't projected on, so their neighbours' counts and shares take in part of that weight.", "The empty d shell of Ba is projected on for the shares, and not for the counts.", "The d shell of Ba is wide enough to take in part of the neighbours' states, so its weight at the Fermi level can be too high.", "These states are calculated without spin–orbit coupling, which would split Ba 5p."], "values": {"filled_shells": {"Ba 5p": {"electrons_per_atom": 6.0, "centre_eV": -13.78, "lower_mark_eV": -14.2, "upper_mark_eV": -13.0}, "Ru 4d": {"electrons_per_atom": 7.5, "centre_eV": -2.84, "lower_mark_eV": -5.9, "upper_mark_eV": -0.8}, "B 2p": {"electrons_per_atom": 2.4, "centre_eV": -3.34, "lower_mark_eV": -5.5, "upper_mark_eV": -1.7}, "P 3p": {"electrons_per_atom": 3.6, "centre_eV": -4.41, "lower_mark_eV": -5.8, "upper_mark_eV": -1.6}}, "states_at_the_fermi_level_per_eV_per_atom": 0.2, "mean_states_per_eV_per_atom_in_ranges_from_the_fermi_level": {"−1.5 to 0 eV": 0.61, "−0.3 to 0 eV": 0.21, "0 to 0.3 eV": 0.26, "0 to 1.5 eV": 0.4}, "shares_at_the_fermi_level_percent": {"Ru 4d": 53, "Ba 5d": 23, "P 3p": 9, "B 2p": 8, "the rest": 6}, "states_at_the_fermi_level_per_eV_per_atom_of_its_element": {"Ba 5d": 0.23, "Ru 4d": 0.26, "B 2p": 0.08, "P 3p": 0.091}}, "structure": {"cell": {"a": 4.039, "c": 11.544}, "sites": [["Ba", "2a", 0, 0, 0], ["Ru", "4b", 0, 0.5, 0.2416], ["B", "2a", 0, 0, 0.6856], ["P", "2a", 0, 0, 0.3343]], "relaxed_in": "r²SCAN", "starting_structure": "a calculated one from the Open Quantum Materials Database"}, "ground_state": {"method": "r²SCAN", "program": "our DFT code", "energy_above_hull_meV_per_atom": 0, "magnetic_order": "none"}, "notes_on_the_results": {"notes": ["Within 1.5 eV of the Fermi level the density of states, per eV and atom and averaged over about 0.1 eV, is highest (1.12) at −0.75 eV. It stays above half of that from −1.08 to −0.58 eV. Within 1.5 eV of the Fermi level it is lowest (0.20) at the Fermi level."]}, "run_times": {"this_property": ["Our DFT code, r²SCAN single point with density of states, 2 runs (5 atoms, 9×9×9 k-mesh, 17×17×17 k-mesh for the density of states): 53 to 84 s each on 4 vCPUs.", "Of these, the runs added for the analysis of the shells (methods run: r²SCAN) used 5.6 vCPU-minutes.", "Of these, the runs added for the analysis of the Fermi level (methods run: r²SCAN) used 3.5 vCPU-minutes.", "A calculation may also rest on runs that weren't added for it."]}}